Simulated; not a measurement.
{"formula": "CaBi2GaO6", "space_group": "R3", "property": "refractive index and optical absorption", "method": {"name": "r²SCAN by independent particles, moved to HSE06's gap, without excitons, local fields, phonons or spin–orbit coupling", "program": "dft", "known_error": "We have no test on magnets, and in our tests on 54 other crystals with direct gaps over 1.2 eV, it missed the refractive index measured below the gap by 3% on average."}, "notes": ["In a magnet one shift for all transitions is crude, and those within an ion's own shell, which colour many such crystals, are missing. If p, d or f levels of Bi form a band edge, spin–orbit coupling mixes them, which can brighten a weak or forbidden transition, though not one that parity forbids, and can shrink the spread between polarisations.", "The onsets share the error of HSE06's gap. We have no test on such magnets, and in our tests on 44 magnetic insulators of 3d metals HSE06 missed the measured gap by 0.7 eV on average.", "Coordinates of k are in the reciprocal axes of the conventional cell.", "The remaining notes are on the crystal's structure and ground state.", "r²SCAN can choose the wrong magnetic order, or give one to a crystal that really has none."], "caution": "Some of these results are doubtful; see the notes after them.", "values": {"refractive_index_at_long_wavelengths": 2.43, "electronic_permittivity": 5.9, "refractive_index_at_589_nm": 2.46, "refractive_index_at_589_nm_by_polarisation": {"across c": 2.56, "along c": 2.23}, "birefringence_at_long_wavelengths": 0.098, "birefringence_at_589_nm": 0.335, "abbe_number": null, "onset_of_direct_absorption_at_1_per_μm_eV": 1.38, "onset_above_band_gap_eV": 0.41, "onset_of_direct_absorption_at_10_per_μm_eV": 1.7, "direct_absorption_at_589_nm_per_μm": 0.09, "efficiency_of_an_ideal_solar_cell_0.5_μm_thick_by_direct_absorption_percent": 14.9}, "structure": {"cell": {"a": 5.67, "c": 14.802}, "sites": [["Ca", "3a", 0, 0, 0], ["Bi", "3a", 0, 0, 0.2146], ["Bi", "3a", 0, 0, 0.723], ["Ga", "3a", 0, 0, 0.5094], ["O", "9b", 0.0027, 0.4058, 0.7806], ["O", "9b", 0.0064, 0.7324, 0.6047]], "relaxed_in": "r²SCAN", "starting_structure": "a calculated one from the Alexandria database"}, "ground_state": {"method": "r²SCAN", "program": "dft", "energy_above_hull_meV_per_atom": 100, "magnetic_order": "ferromagnetic", "kind_of_order_is_decided_in_this_method": false}, "notes_on_the_results": {"notes": ["Every transition is moved up by 0.63 eV, which makes the least direct gap 1.38 eV, as in HSE06. The band gap in HSE06 is 0.97 eV, and without a phonon or the flip of a spin nothing is absorbed between the two.", "The transition across r²SCAN's least direct gap, at a point near k = (0.07, 0.07, 1.49), is weak: its Kane energy 2|p|²/m is 0.20 eV, as a mean over polarisations (0.03 across c and 0.54 along c). No transition at that point up to 3.0 eV higher has a mean Kane energy of 1 eV.", "Some polarisation reaches 1 per μm at 1.38 eV, and at 1.47 eV all of them do, a spread of 0.08 eV. By axis, it is first reached at 1.47 eV across c and 1.38 eV along c.", "Up to 8 eV, the mean ε₂, smoothed by 0.1 eV, has peaks of 2.3 at 1.7 eV, 3.8 at 2.9 eV, 5.5 at 5.3 eV and 6.6 at 6.8 eV.", "Light of 589 nm lies above the direct gap, so the index there is the real part of a complex one, which we haven't tested and which can change fast with the wavelength. The mean index rises by 0.8763 from 656 to 486 nm, for an Abbe number of 1.7, which doesn't count, since the crystal absorbs at or near those wavelengths.", "Sunlight (AM1.5G) offers 49.9 mA/cm² above the band gap of 0.97 eV, of which a film 500 nm thick on a mirror, with no reflection at its front, absorbs 24.4 by direct transitions. With only the radiative loss of a perfect absorber with that gap, a film's efficiency would be 14.9%.", "The remaining notes are on the crystal's structure and ground state.", "The magnetic order is undecided, since the lowest states are too close to rank with confidence.", "The gap depends on the order: in r²SCAN and on the same k-points, another state, with opposed spins and no net moment, has a gap that is 0.12 eV wider.", "In r²SCAN, a gap as narrow as this crystal's is often half the real one, or less.", "By the formula's charges, its Bi has a partly filled s shell, so in the real crystal those ions may split into two valences, and have no moments. In our tests the lowest forms of BaBiO₃, SrBiO₃ and BiO₂ had two Bi sites and no moments."]}, "run_times": {"this_property": ["HSE06 single point with band energies (10 atoms, 4×4×4 k-mesh, bands at 2 k-points, spin-polarised): 35 s on 16 vCPUs (AMD EPYC).", "r²SCAN single point with independent-particle optics (10 atoms, 392 k-points, 81 bands, k·p interpolation between the k-points, spin-polarised): 33 s on 16 vCPUs (AMD EPYC).", "r²SCAN single point with independent-particle optics (10 atoms, 392 k-points, 1 k-point for the optics, 19 empty bands, spin-polarised): 31 s on 16 vCPUs (AMD EPYC).", "Together these used 26 vCPU-minutes."]}}